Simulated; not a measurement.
{"material": "MoSi₂ on ZnTe(110)", "family": "semiconductors under one contact", "design": {"semiconductor": "ZnTe", "face": "(110)", "contact": "MoSi2"}, "name": "MoSi₂ on ZnTe(110)", "semiconductor": "ZnTe", "semiconductor_face": "(110)", "contact": "MoSi2", "contact_structure": "MoSi₂ type", "contact_space_group": "I4/mmm", "spin": "none, so any magnetic order is left out", "terminating_element": null, "segregated_element": null, "method": "Periodic cells of alternating semiconductor and contact, each with two interfaces and its own orientation of the contact, which takes the strain. The learned potential PET-MAD chose each cell's endings and arrangement. Our DFT code then relaxed all but the semiconductor's middle in r²SCAN (PAW, 480 eV). A barrier joins r²SCAN's Fermi level to the bulk's HSE06 band edges through the electrostatic potential in that middle, with spin–orbit coupling in the valence edge. It and the interface energy are means of the cell's two interfaces. The interface energy is against the bulk semiconductor and the strained contact, whose strain energy is the learned potential's, at the chemical potentials given, which are in the middle of any range that is left free, and against the pure element for any added atoms. That with no reservoir has each cell at the potentials that favour it least, of those that the two crystals allow. A relaxation has settled once its forces are under 0.12 eV/Å and the next step promises under 0.03 eV, or once they are under 0.35 eV/Å and two steps have gained under 0.03 eV.", "check_against_measurements": {"summary": "The calculated electron barriers were compared with 84 published values, for cleanly laid metals and a few silicides on 16 semiconductors, and their difference between two semiconductors under one contact was 0.42 eV off (root mean square), or 0.38 eV without two partly finished cases. Diamond, SiC, GaN and ZnO were then set aside, as their barriers had been 0.6 to 1.2 eV off in separate checks of changing the contact, and on the other eleven it was 0.30 eV off, against 0.58 eV for predicting none, with barriers that were 0.16 eV too low on average, and nearly 0.4 eV on ZnS, ZnTe and CdTe. The difference between two contacts on one III–V crystal was worse than predicting none, and so was that between two nitrides or other such compounds on Si or Ge. On Ge, counting a later comparison, six of the seven contacts that were calculated under 0.35 eV measure 0.49 to 0.60. The ordered alloys, InAs, GaSb, AlSb, AlP, BP, BAs, BeTe, CdSe, the polar faces of CdS, compound contacts on any of these but Si and Ge, hole barriers, interface energies and the effect of changing the face are unchecked.", "properties": {"electron barrier": {"bar": "missed, with an error in a change of 0.42 eV, against a bar of 0.40 and 1.50 for predicting no change, once two partly finished cases are counted", "least_change_taken_as_resolved": "0.45 eV"}}, "failed": {"a barrier's change between two contacts on one III–V crystal": "an error in a change of 0.22 eV, against a bar of 0.40 and 0.17 for predicting no change", "a barrier's change between two nitrides or other such compounds on Si or Ge": "an error in a change of 0.36 eV, against a bar of 0.40 and 0.26 for predicting no change"}}, "notes": ["every interface is clean and at 0 K; the search lets the outer 3 to 4 Å of each crystal mix, which for a reactive metal can take up most or all of the contact, as that may be only 11 Å thick", "the search is short and can miss the lowest arrangement, and the barriers have no image lowering or band bending", "the k-mesh is shifted to leave out the zone's centre, so states at a band's very edge aren't sampled; a negative barrier means that the Fermi level lies in the band, and its size is rough", "VASP supplied the band edges' small steps from the k-mesh to the true extrema, and the spin–orbit shift"], "electron_barrier_eV": 1.31, "hole_barrier_eV": 0.65, "hse06_band_gap_eV": 1.96, "interface_energy_J_per_m2": 2.02, "interface_energy_with_no_reservoir_J_per_m2": 2.2, "values_are": "means over the cells", "cells_without_a_result": 0, "barrier_standard_error_eV": 0.15, "barrier_standard_error_is": "from the difference between a cell's two interfaces", "chemical_potentials_against_the_elements_eV": {"Zn": -0.57, "Te": -0.57, "Mo": -0.71, "Si": -0.35}, "cells": [{"contact_face": "(101)", "contact_strains_percent": [2.1, -4.3], "area_angstrom2": 105.8, "formula": "Mo40Si78Te52Zn49", "electron_barrier_eV": 1.72, "hole_barrier_eV": 0.24, "interface_energy_J_per_m2": 1.84, "rough_electron_barriers_at_the_semiconductors_upper_and_lower_faces_from_the_field_in_its_middle_eV": [1.51, 1.93], "depth_of_the_deepest_atom_whose_bonding_differs_from_the_bulks_angstrom": 4.3, "k_mesh": [4, 2, 1], "largest_force_eV_per_angstrom": 0.06, "relaxation_settled": true, "thickest_mixed_layer_angstrom": 0.0, "contact_atoms": 118, "contact_atoms_over_3.6_angstrom_from_the_semiconductors": 83, "structure_from_the_learned_potential": {"lattice_angstrom": [[8.647, 0.0, 0.0], [0.0, 12.229, 0.0], [1.824, -5.017, 42.851]], "species": ["Si", "Si", "Si", "Si", "Si", "Si", "Si", "Si", "Si", "Si", "Si", "Si", "Si", "Si", "Si", "Si", "Mo", "Mo", "Mo", "Mo", "Mo", "Mo", "Mo", "Mo", "Si", "Si", "Si", "Si", "Si", "Si", "Te", "Te", "Zn", "Zn", "Zn", "Te", "Te", "Te", "Te", "Zn", "Te", "Te", "Zn", "Zn", "Zn", "Zn", "Te", "Te", "Zn", "Te", "Te", "Zn", "Te", "Te", "Te", "Te", "Zn", "Zn", "Zn", "Zn", "Te", "Te", "Te", "Te", "Zn", "Zn", "Zn", "Zn", "Te", "Te", "Te", "Te", "Zn", "Zn", "Zn", "Zn", "Te", "Te", "Te", "Te", "Zn", "Zn", "Zn", "Zn", "Te", "Te", "Te", "Te", "Zn", "Zn", "Zn", "Zn", "Te", "Te", "Te", "Te", "Zn", "Zn", "Zn", "Zn", "Zn", "Te", "Te", "Zn", "Zn", "Te", "Te", "Zn", "Zn", "Zn", "Te", "Te", "Te", "Zn", "Zn", "Te", "Zn", "Te", "Te", "Zn", "Zn", "Te", "Te", "Te", "Te", "Te", "Te", "Zn", "Zn", "Zn", "Zn", "Si", "Si", "Si", "Si", "Si", "Si", "Si", "Si", "Mo", "Mo", "Mo", "Mo", "Mo", "Mo", "Mo", "Mo", "Si", "Si", "Si", "Si", "Si", "Si", "Si", "Si", "Si", "Si", "Si", "Si", "Si", "Si", "Si", "Si", "Mo", "Mo", "Mo", "Mo", "Mo", "Mo", "Mo", "Mo", "Si", "Si", "Si", "Si", "Si", "Si", "Si", "Si", "Si", "Si", "Si", "Si", "Si", "Si", "Si", "Si", "Mo", "Mo", "Mo", "Mo", "Mo", "Mo", "Mo", "Mo", "Si", "Si", "Si", "Si", "Si", "Si", "Si", "Si", "Si", "Si", "Si", "Si", "Si", "Si", "Si", "Si", "Mo", "Mo", "Mo", "Mo", "Mo", "Mo", "Mo", "Mo"], "cartesian_positions_angstrom": [[4.666, 0.928, -16.355], [5.748, 3.996, -16.341], [3.58, 10.072, -16.352], [0.341, 0.933, -16.345], [7.9, 10.07, -16.349], [1.414, 3.992, -16.328], [6.829, 7.057, -16.314], [2.499, 7.064, -16.31], [6.82, 0.03, -15.396], [2.492, 0.032, -15.393], [4.673, 6.198, -15.376], [3.579, 3.134, -15.365], [0.356, 6.19, -15.364], [1.422, 9.225, -15.361], [5.745, 9.21, -15.35], [7.91, 3.141, -15.336], [4.661, 11.383, -14.482], [0.333, 11.388, -14.473], [6.85, 5.3, -14.45], [3.572, 8.36, -14.438], [7.896, 8.363, -14.433], [5.741, 2.235, -14.422], [1.418, 2.242, -14.408], [2.518, 5.299, -14.406], [4.739, 4.391, -13.576], [3.672, 1.251, -13.563], [7.987, 1.249, -13.549], [6.854, 10.496, -13.502], [2.545, 10.499, -13.488], [0.359, 4.411, -13.478], [5.905, 7.364, -12.814], [1.622, 7.412, -12.738], [4.871, 11.408, -11.908], [0.751, 11.513, -11.874], [3.184, 5.245, -11.852], [6.344, 1.593, -11.666], [2.082, 1.677, -11.649], [0.043, 4.821, -9.843], [8.437, 10.52, -9.717], [6.608, 3.312, -9.634], [4.298, 4.71, -9.588], [4.48, 10.42, -9.595], [2.081, 3.281, -9.397], [2.103, 9.551, -9.273], [4.368, 12.194, -7.638], [8.625, 12.179, -7.638], [6.516, 7.776, -7.62], [6.494, 1.57, -7.607], [8.53, 6.16, -7.538], [2.161, 1.469, -7.536], [2.128, 7.617, -7.517], [4.42, 6.317, -7.42], [0.0, 10.701, -5.405], [0.0, 4.586, -5.405], [4.324, 10.701, -5.405], [4.324, 4.586, -5.405], [2.162, 3.057, -5.405], [2.162, 9.172, -5.405], [6.486, 3.057, -5.405], [6.486, 9.172, -5.405], [2.162, 1.529, -3.243], [2.162, 7.643, -3.243], [6.486, 1.529, -3.243], [6.486, 7.643, -3.243], [4.324, 6.115, -3.243], [4.324, 0.0, -3.243], [0.0, 6.115, -3.243], [0.0, 0.0, -3.243], [4.324, 4.586, -1.081], [4.324, 10.701, -1.081], [0.0, 4.586, -1.081], [0.0, 10.701, -1.081], [6.486, 9.172, -1.081], [6.486, 3.057, -1.081], [2.162, 9.172, -1.081], [2.162, 3.057, -1.081], [6.486, 7.643, 1.081], [6.486, 1.529, 1.081], [2.162, 7.643, 1.081], [2.162, 1.529, 1.081], [0.0, 0.0, 1.081], [0.0, 6.115, 1.081], [4.324, 0.0, 1.081], [4.324, 6.115, 1.081], [0.0, 10.701, 3.243], [0.0, 4.586, 3.243], [4.324, 10.701, 3.243], [4.324, 4.586, 3.243], [2.162, 3.057, 3.243], [2.162, 9.172, 3.243], [6.486, 3.057, 3.243], [6.486, 9.172, 3.243], [2.162, 1.529, 5.405], [2.162, 7.643, 5.405], [6.486, 1.529, 5.405], [6.486, 7.643, 5.405], [4.324, 6.115, 5.405], [4.324, 0.0, 5.405], [0.0, 6.115, 5.405], [0.0, 0.0, 5.405], [2.17, 3.124, 7.51], [8.628, 10.683, 7.557], [4.327, 10.69, 7.561], [2.156, 9.164, 7.554], [6.474, 9.135, 7.566], [8.639, 4.601, 7.591], [4.344, 4.602, 7.598], [6.493, 3.025, 7.594], [8.539, 0.202, 9.538], [4.467, 0.187, 9.563], [2.174, 1.538, 9.63], [2.144, 7.554, 9.675], [6.463, 7.531, 9.708], [8.631, 6.005, 9.857], [4.287, 6.002, 9.871], [6.498, 1.745, 9.866], [2.294, 9.3, 11.574], [0.101, 10.734, 11.631], [4.451, 10.736, 11.658], [6.617, 9.238, 11.662], [2.029, 3.089, 11.71], [8.545, 4.6, 12.127], [4.103, 4.674, 12.193], [1.988, 1.293, 13.812], [6.264, 1.318, 13.829], [6.714, 7.709, 13.844], [2.422, 7.883, 13.858], [1.86, 5.251, 13.924], [6.225, 4.908, 13.978], [4.108, 11.413, 14.127], [8.497, 11.226, 14.132], [7.569, 2.589, 15.68], [6.456, 11.657, 15.685], [3.259, 2.602, 15.698], [5.324, 8.665, 15.727], [4.311, 5.508, 15.735], [0.983, 8.679, 15.737], [8.646, 5.53, 15.736], [2.134, 11.614, 15.77], [1.098, 1.612, 16.593], [5.42, 1.615, 16.616], [7.573, 7.699, 16.619], [3.253, 7.702, 16.621], [6.513, 4.654, 16.63], [2.185, 4.663, 16.63], [4.338, 10.778, 16.631], [8.652, 10.78, 16.636], [7.594, 0.742, 17.542], [3.274, 0.748, 17.548], [5.418, 6.831, 17.557], [1.095, 6.838, 17.564], [0.034, 3.788, 17.597], [6.496, 9.875, 17.593], [4.361, 3.79, 17.608], [2.176, 9.867, 17.601], [2.177, 2.901, 18.528], [5.424, 12.101, 18.523], [6.504, 2.9, 18.534], [1.1, 12.105, 18.526], [3.26, 5.965, 18.543], [7.583, 5.965, 18.546], [4.334, 9.019, 18.549], [8.653, 9.022, 18.552], [6.502, 8.14, 19.559], [2.178, 8.14, 19.56], [7.585, 11.206, 19.557], [3.262, 11.204, 19.558], [8.663, 2.033, 19.568], [4.337, 2.033, 19.571], [1.099, 5.087, 19.57], [5.422, 5.088, 19.574], [0.02, 7.26, 20.549], [4.344, 7.26, 20.549], [1.101, 10.329, 20.542], [5.425, 10.328, 20.541], [2.18, 1.15, 20.543], [6.503, 1.15, 20.542], [3.261, 4.204, 20.55], [7.585, 4.205, 20.549], [2.171, 6.406, 21.534], [6.495, 6.406, 21.535], [3.252, 9.468, 21.524], [7.576, 9.468, 21.524], [4.331, 0.294, 21.527], [8.655, 0.294, 21.525], [5.412, 3.346, 21.532], [1.088, 3.346, 21.531], [5.41, 8.585, 22.52], [1.086, 8.585, 22.52], [6.49, 11.638, 22.52], [2.167, 11.638, 22.518], [7.571, 2.464, 22.522], [3.246, 2.464, 22.523], [8.652, 5.524, 22.521], [4.328, 5.525, 22.522], [7.572, 7.71, 23.523], [3.248, 7.71, 23.522], [8.651, 10.765, 23.522], [4.326, 10.764, 23.52], [1.084, 1.588, 23.526], [5.408, 1.589, 23.526], [2.163, 4.64, 23.521], [6.487, 4.64, 23.52], [1.075, 6.846, 24.503], [5.398, 6.845, 24.502], [2.156, 9.91, 24.506], [6.48, 9.909, 24.506], [3.236, 0.735, 24.514], [7.56, 0.735, 24.514], [4.314, 3.783, 24.509], [8.638, 3.782, 24.509], [4.319, 9.023, 25.488], [8.644, 9.025, 25.489], [5.397, 12.075, 25.477], [1.079, 12.077, 25.472], [6.478, 2.899, 25.475], [2.154, 2.898, 25.478], [7.561, 5.956, 25.457], [3.235, 5.958, 25.461]]}, "structure_relaxed_in_r2scan": {"lattice_angstrom": [[8.647, 0.0, 0.0], [0.0, 12.229, 0.0], [1.887, -5.042, 42.865]], "species": ["Si", "Si", "Si", "Si", "Si", "Si", "Si", "Si", "Si", "Si", "Si", "Si", "Si", "Si", "Si", "Si", "Mo", "Mo", "Mo", "Mo", "Mo", "Mo", "Mo", "Mo", "Si", "Si", "Si", "Si", "Si", "Si", "Te", "Te", "Zn", "Zn", "Zn", "Te", "Te", "Te", "Te", "Zn", "Te", "Te", "Zn", "Zn", "Zn", "Zn", "Te", "Te", "Zn", "Te", "Te", "Zn", "Te", "Te", "Te", "Te", "Zn", "Zn", "Zn", "Zn", "Te", "Te", "Te", "Te", "Zn", "Zn", "Zn", "Zn", "Te", "Te", "Te", "Te", "Zn", "Zn", "Zn", "Zn", "Te", "Te", "Te", "Te", "Zn", "Zn", "Zn", "Zn", "Te", "Te", "Te", "Te", "Zn", "Zn", "Zn", "Zn", "Te", "Te", "Te", "Te", "Zn", "Zn", "Zn", "Zn", "Zn", "Te", "Te", "Zn", "Zn", "Te", "Te", "Zn", "Zn", "Zn", "Te", "Te", "Te", "Zn", "Zn", "Te", "Zn", "Te", "Te", "Zn", "Zn", "Te", "Te", "Te", "Te", "Te", "Te", "Zn", "Zn", "Zn", "Zn", "Si", "Si", "Si", "Si", "Si", "Si", "Si", "Si", "Mo", "Mo", "Mo", "Mo", "Mo", "Mo", "Mo", "Mo", "Si", "Si", "Si", "Si", "Si", "Si", "Si", "Si", "Si", "Si", "Si", "Si", "Si", "Si", "Si", "Si", "Mo", "Mo", "Mo", "Mo", "Mo", "Mo", "Mo", "Mo", "Si", "Si", "Si", "Si", "Si", "Si", "Si", "Si", "Si", "Si", "Si", "Si", "Si", "Si", "Si", "Si", "Mo", "Mo", "Mo", "Mo", "Mo", "Mo", "Mo", "Mo", "Si", "Si", "Si", "Si", "Si", "Si", "Si", "Si", "Si", "Si", "Si", "Si", "Si", "Si", "Si", "Si", "Mo", "Mo", "Mo", "Mo", "Mo", "Mo", "Mo", "Mo"], "cartesian_positions_angstrom": [[4.646, 0.916, -16.357], [5.724, 3.98, -16.34], [3.556, 10.069, -16.355], [0.322, 0.92, -16.349], [7.878, 10.067, -16.354], [1.394, 3.974, -16.326], [6.813, 7.037, -16.328], [2.477, 7.04, -16.316], [6.81, 0.046, -15.396], [2.481, 0.048, -15.398], [4.644, 6.178, -15.395], [3.547, 3.102, -15.371], [0.332, 6.154, -15.408], [1.402, 9.199, -15.396], [5.731, 9.182, -15.377], [7.884, 3.105, -15.362], [4.671, 11.365, -14.478], [0.348, 11.371, -14.468], [6.851, 5.276, -14.456], [3.572, 8.353, -14.448], [7.907, 8.351, -14.449], [5.738, 2.209, -14.425], [1.416, 2.217, -14.416], [2.51, 5.288, -14.418], [4.722, 4.355, -13.618], [3.686, 1.246, -13.548], [8.009, 1.245, -13.529], [6.861, 10.468, -13.576], [2.538, 10.475, -13.575], [0.323, 4.347, -13.513], [5.893, 7.369, -12.898], [1.617, 7.433, -12.746], [4.906, 11.519, -11.866], [0.783, 11.591, -11.838], [3.152, 5.206, -11.845], [6.408, 1.627, -11.65], [2.156, 1.702, -11.629], [0.065, 4.857, -9.853], [8.444, 10.521, -9.736], [6.642, 3.341, -9.576], [4.322, 4.741, -9.601], [4.487, 10.422, -9.615], [2.096, 3.348, -9.307], [2.106, 9.566, -9.248], [4.365, 12.182, -7.65], [8.621, 12.164, -7.652], [6.526, 7.792, -7.634], [6.497, 1.561, -7.606], [8.53, 6.171, -7.519], [2.159, 1.462, -7.537], [2.133, 7.62, -7.512], [4.432, 6.342, -7.39], [0.0, 10.701, -5.405], [0.0, 4.586, -5.405], [4.324, 10.701, -5.405], [4.324, 4.586, -5.405], [2.162, 3.057, -5.405], [2.162, 9.172, -5.405], [6.486, 3.057, -5.405], [6.486, 9.172, -5.405], [2.162, 1.529, -3.243], [2.162, 7.643, -3.243], [6.486, 1.529, -3.243], [6.486, 7.643, -3.243], [4.324, 6.115, -3.243], [4.324, 0.0, -3.243], [0.0, 6.115, -3.243], [0.0, 0.0, -3.243], [4.324, 4.586, -1.081], [4.324, 10.701, -1.081], [0.0, 4.586, -1.081], [0.0, 10.701, -1.081], [6.486, 9.172, -1.081], [6.486, 3.057, -1.081], [2.162, 9.172, -1.081], [2.162, 3.057, -1.081], [6.486, 7.643, 1.081], [6.486, 1.529, 1.081], [2.162, 7.643, 1.081], [2.162, 1.529, 1.081], [0.0, 0.0, 1.081], [0.0, 6.115, 1.081], [4.324, 0.0, 1.081], [4.324, 6.115, 1.081], [0.0, 10.701, 3.243], [0.0, 4.586, 3.243], [4.324, 10.701, 3.243], [4.324, 4.586, 3.243], [2.162, 3.057, 3.243], [2.162, 9.172, 3.243], [6.486, 3.057, 3.243], [6.486, 9.172, 3.243], [2.162, 1.529, 5.405], [2.162, 7.643, 5.405], [6.486, 1.529, 5.405], [6.486, 7.643, 5.405], [4.324, 6.115, 5.405], [4.324, 0.0, 5.405], [0.0, 6.115, 5.405], [0.0, 0.0, 5.405], [2.16, 3.138, 7.505], [8.621, 10.698, 7.566], [4.317, 10.706, 7.571], [2.146, 9.18, 7.545], [6.465, 9.155, 7.555], [8.629, 4.611, 7.597], [4.336, 4.61, 7.605], [6.486, 3.03, 7.587], [8.513, 0.216, 9.548], [4.458, 0.216, 9.566], [2.155, 1.56, 9.636], [2.125, 7.581, 9.679], [6.448, 7.56, 9.706], [8.614, 6.036, 9.86], [4.269, 6.034, 9.868], [6.485, 1.772, 9.866], [2.217, 9.349, 11.562], [0.037, 10.781, 11.666], [4.387, 10.778, 11.673], [6.546, 9.293, 11.636], [2.003, 3.124, 11.695], [8.502, 4.623, 12.129], [4.087, 4.696, 12.191], [1.974, 1.33, 13.823], [6.286, 1.344, 13.825], [6.683, 7.76, 13.829], [2.386, 7.912, 13.846], [1.827, 5.301, 13.903], [6.193, 5.01, 13.947], [4.077, 11.49, 14.132], [8.422, 11.42, 14.14], [7.544, 2.58, 15.718], [6.422, 11.652, 15.715], [3.234, 2.593, 15.732], [5.287, 8.659, 15.696], [4.285, 5.525, 15.774], [0.947, 8.681, 15.702], [8.626, 5.538, 15.772], [2.1, 11.607, 15.78], [1.084, 1.606, 16.608], [5.403, 1.606, 16.623], [7.562, 7.693, 16.613], [3.24, 7.702, 16.615], [6.485, 4.647, 16.632], [2.159, 4.655, 16.636], [4.318, 10.772, 16.63], [8.635, 10.775, 16.641], [7.582, 0.72, 17.549], [3.261, 0.725, 17.552], [5.427, 6.846, 17.556], [1.104, 6.85, 17.558], [0.033, 3.778, 17.613], [6.493, 9.85, 17.574], [4.358, 3.777, 17.623], [2.169, 9.842, 17.582], [2.174, 2.874, 18.531], [5.418, 12.086, 18.528], [6.5, 2.874, 18.532], [1.094, 12.088, 18.531], [3.263, 5.96, 18.534], [7.587, 5.96, 18.533], [4.333, 9.01, 18.54], [8.653, 9.012, 18.544], [6.507, 8.124, 19.558], [2.184, 8.124, 19.56], [7.586, 11.188, 19.56], [3.264, 11.187, 19.559], [8.664, 2.013, 19.568], [4.339, 2.013, 19.574], [1.106, 5.07, 19.568], [5.43, 5.07, 19.568], [0.03, 7.242, 20.552], [4.354, 7.243, 20.552], [1.109, 10.304, 20.544], [5.433, 10.304, 20.543], [2.187, 1.128, 20.552], [6.51, 1.128, 20.551], [3.272, 4.187, 20.553], [7.596, 4.186, 20.552], [2.185, 6.387, 21.528], [6.509, 6.387, 21.528], [3.265, 9.447, 21.522], [7.588, 9.446, 21.522], [4.343, 0.265, 21.523], [8.666, 0.265, 21.522], [5.427, 3.325, 21.524], [1.103, 3.325, 21.521], [5.432, 8.56, 22.525], [1.108, 8.56, 22.526], [6.512, 11.614, 22.526], [2.189, 11.613, 22.524], [7.593, 2.442, 22.526], [3.269, 2.442, 22.528], [8.675, 5.502, 22.526], [4.351, 5.502, 22.526], [7.6, 7.677, 23.529], [3.276, 7.678, 23.528], [8.679, 10.731, 23.531], [4.355, 10.733, 23.534], [1.112, 1.554, 23.528], [5.437, 1.556, 23.532], [2.193, 4.616, 23.532], [6.518, 4.617, 23.533], [1.107, 6.816, 24.506], [5.43, 6.816, 24.505], [2.188, 9.877, 24.508], [6.51, 9.877, 24.508], [3.272, 0.699, 24.51], [7.593, 0.7, 24.509], [4.353, 3.749, 24.501], [8.673, 3.748, 24.505], [4.356, 8.988, 25.495], [8.681, 8.99, 25.498], [5.438, 12.044, 25.493], [1.119, 12.045, 25.482], [6.517, 2.863, 25.486], [2.196, 2.862, 25.479], [7.602, 5.928, 25.48], [3.277, 5.927, 25.481]]}}, {"contact_face": "(001)", "contact_strains_percent": [1.3, -4.5], "area_angstrom2": 79.3, "formula": "Mo32Si63Te37Zn36", "electron_barrier_eV": 1.14, "hole_barrier_eV": 0.82, "interface_energy_J_per_m2": 2.26, "k_mesh": [4, 2, 1], "largest_force_eV_per_angstrom": 0.093, "relaxation_settled": true, "thickest_mixed_layer_angstrom": 0.0, "contact_atoms": 95, "contact_atoms_over_3.6_angstrom_from_the_semiconductors": 75, "structure_from_the_learned_potential": {"lattice_angstrom": [[0.0, 6.115, 0.0], [-12.971, 0.0, 0.0], [-3.791, 1.673, 42.958]], "species": ["Si", "Si", "Si", "Si", "Si", "Si", "Si", "Si", "Mo", "Mo", "Mo", "Mo", "Mo", "Mo", "Mo", "Mo", "Si", "Si", "Si", "Si", "Si", "Si", "Si", "Te", "Zn", "Zn", "Zn", "Te", "Te", "Te", "Te", "Zn", "Te", "Te", "Zn", "Zn", "Zn", "Zn", "Zn", "Te", "Te", "Te", "Te", "Te", "Te", "Zn", "Zn", "Zn", "Te", "Te", "Te", "Zn", "Zn", "Zn", "Te", "Te", "Te", "Zn", "Zn", "Zn", "Te", "Te", "Te", "Zn", "Zn", "Zn", "Te", "Te", "Te", "Zn", "Zn", "Zn", "Te", "Te", "Te", "Zn", "Zn", "Zn", "Te", "Te", "Te", "Zn", "Zn", "Zn", "Zn", "Zn", "Te", "Te", "Zn", "Te", "Te", "Te", "Te", "Zn", "Zn", "Zn", "Si", "Si", "Si", "Si", "Si", "Si", "Si", "Si", "Mo", "Mo", "Mo", "Mo", "Mo", "Mo", "Mo", "Mo", "Si", "Si", "Si", "Si", "Si", "Si", "Si", "Si", "Si", "Si", "Si", "Si", "Si", "Si", "Si", "Si", "Mo", "Mo", "Mo", "Mo", "Mo", "Mo", "Mo", "Mo", "Si", "Si", "Si", "Si", "Si", "Si", "Si", "Si", "Si", "Si", "Si", "Si", "Si", "Si", "Si", "Si", "Mo", "Mo", "Mo", "Mo", "Mo", "Mo", "Mo", "Mo", "Si", "Si", "Si", "Si", "Si", "Si", "Si", "Si"], "cartesian_positions_angstrom": [[-4.328, 1.937, -16.956], [-10.813, 1.908, -16.924], [-1.083, 1.922, -16.93], [-7.571, 1.922, -16.931], [-4.327, 4.984, -16.931], [-10.813, 4.964, -16.907], [-1.082, 4.97, -16.899], [-7.572, 4.97, -16.898], [-2.707, 0.4, -15.712], [-5.951, 0.4, -15.71], [-5.943, 3.475, -15.669], [-2.713, 3.474, -15.668], [-12.44, 0.382, -15.646], [-9.188, 0.381, -15.644], [-12.443, 3.422, -15.64], [-9.186, 3.422, -15.64], [-4.326, 1.923, -14.468], [-10.814, 1.896, -14.364], [-1.163, 1.926, -14.35], [-7.494, 1.931, -14.35], [-4.321, 5.034, -14.249], [-1.108, 4.981, -14.228], [-7.543, 4.98, -14.227], [-10.81, 4.872, -13.912], [-4.325, 6.021, -12.028], [-8.351, 5.825, -12.0], [-0.316, 5.814, -11.998], [-2.142, 1.568, -11.82], [-6.513, 1.567, -11.821], [-10.816, 1.338, -11.757], [-4.324, 4.616, -9.747], [-10.806, 3.043, -9.743], [-8.665, 4.566, -9.717], [-12.951, 4.565, -9.715], [-2.148, 3.105, -9.663], [-6.496, 3.104, -9.666], [-4.324, 6.106, -7.56], [-8.65, 6.118, -7.559], [-12.967, 6.119, -7.558], [-10.81, 1.529, -7.571], [-6.482, 1.519, -7.562], [-2.167, 1.519, -7.561], [0.0, 4.586, -5.405], [-8.647, 4.586, -5.405], [-4.324, 4.586, -5.405], [-10.809, 3.057, -5.405], [-6.486, 3.057, -5.405], [-2.162, 3.057, -5.405], [-10.809, 1.529, -3.243], [-6.486, 1.529, -3.243], [-2.162, 1.529, -3.243], [-8.647, 0.0, -3.243], [-4.324, 0.0, -3.243], [0.0, 0.0, -3.243], [-8.647, 4.586, -1.081], [-4.324, 4.586, -1.081], [0.0, 4.586, -1.081], [-6.486, 3.057, -1.081], [-2.162, 3.057, -1.081], [-10.809, 3.057, -1.081], [-6.486, 1.529, 1.081], [-2.162, 1.529, 1.081], [-10.809, 1.529, 1.081], [-4.324, 0.0, 1.081], [0.0, 0.0, 1.081], [-8.647, 0.0, 1.081], [-4.324, 4.586, 3.243], [0.0, 4.586, 3.243], [-8.647, 4.586, 3.243], [-2.162, 3.057, 3.243], [-10.809, 3.057, 3.243], [-6.486, 3.057, 3.243], [-2.162, 1.529, 5.405], [-10.809, 1.529, 5.405], [-6.486, 1.529, 5.405], [0.0, 0.0, 5.405], [-8.647, 0.0, 5.405], [-4.324, 0.0, 5.405], [-0.002, 4.567, 7.553], [-4.325, 4.581, 7.563], [-8.651, 4.582, 7.564], [-6.488, 3.061, 7.557], [-2.159, 3.046, 7.571], [-10.815, 3.044, 7.572], [-4.323, 0.076, 9.657], [-8.654, 0.08, 9.657], [-2.127, 1.485, 9.724], [-10.852, 1.488, 9.73], [-0.002, 6.027, 9.749], [-6.489, 1.594, 9.752], [-0.01, 4.278, 11.787], [-4.269, 4.646, 11.79], [-8.719, 4.649, 11.79], [-2.388, 2.808, 11.995], [-10.607, 2.815, 12.002], [-6.493, 3.065, 12.003], [-3.228, 2.055, 14.204], [-9.753, 2.054, 14.204], [-6.492, 2.097, 14.218], [-0.012, 5.091, 14.305], [-9.664, 5.121, 14.313], [-3.327, 5.119, 14.315], [-0.011, 2.055, 14.369], [-6.495, 5.125, 14.417], [-1.633, 0.51, 15.597], [-11.358, 0.51, 15.596], [-4.876, 0.556, 15.623], [-8.114, 0.557, 15.623], [-11.349, 3.59, 15.622], [-1.642, 3.59, 15.627], [-4.871, 3.593, 15.665], [-8.119, 3.594, 15.663], [-3.249, 2.054, 16.86], [-9.741, 2.055, 16.858], [-6.495, 2.067, 16.885], [-0.009, 2.05, 16.878], [-0.009, 5.112, 16.884], [-9.737, 5.127, 16.888], [-3.254, 5.127, 16.89], [-6.494, 5.133, 16.907], [-8.12, 0.544, 18.203], [-4.871, 0.544, 18.204], [-1.634, 0.532, 18.191], [-11.358, 0.532, 18.19], [-8.121, 3.591, 18.207], [-4.869, 3.59, 18.209], [-1.636, 3.586, 18.194], [-11.357, 3.586, 18.192], [-9.742, 5.123, 19.503], [-6.496, 5.126, 19.509], [-3.251, 5.122, 19.507], [-0.012, 5.118, 19.499], [-9.744, 2.063, 19.508], [-6.496, 2.066, 19.516], [-3.249, 2.062, 19.512], [-0.012, 2.059, 19.498], [-8.119, 0.537, 20.794], [-4.872, 0.536, 20.797], [-1.63, 0.532, 20.792], [-11.364, 0.534, 20.79], [-8.119, 3.595, 20.794], [-4.872, 3.594, 20.796], [-1.63, 3.59, 20.792], [-11.363, 3.592, 20.789], [-9.742, 5.122, 22.118], [-6.495, 5.123, 22.12], [-3.251, 5.119, 22.126], [-0.014, 5.118, 22.124], [-9.743, 2.066, 22.116], [-6.495, 2.066, 22.118], [-3.25, 2.063, 22.126], [-0.014, 2.062, 22.125], [-11.366, 3.593, 23.404], [-8.121, 3.598, 23.402], [-4.874, 3.594, 23.407], [-1.633, 3.588, 23.42], [-11.368, 0.534, 23.404], [-8.12, 0.538, 23.395], [-4.871, 0.534, 23.407], [-1.633, 0.53, 23.412], [-9.746, 5.132, 24.709], [-6.493, 5.132, 24.709], [-3.256, 5.12, 24.728], [-0.01, 5.12, 24.727], [-9.746, 2.063, 24.702], [-6.493, 2.063, 24.703], [-3.257, 2.055, 24.73], [-0.009, 2.054, 24.73]]}, "structure_relaxed_in_r2scan": {"lattice_angstrom": [[0.0, 6.115, 0.0], [-12.971, 0.0, 0.0], [-3.786, 1.662, 43.002]], "species": ["Si", "Si", "Si", "Si", "Si", "Si", "Si", "Si", "Mo", "Mo", "Mo", "Mo", "Mo", "Mo", "Mo", "Mo", "Si", "Si", "Si", "Si", "Si", "Si", "Si", "Te", "Zn", "Zn", "Zn", "Te", "Te", "Te", "Te", "Zn", "Te", "Te", "Zn", "Zn", "Zn", "Zn", "Zn", "Te", "Te", "Te", "Te", "Te", "Te", "Zn", "Zn", "Zn", "Te", "Te", "Te", "Zn", "Zn", "Zn", "Te", "Te", "Te", "Zn", "Zn", "Zn", "Te", "Te", "Te", "Zn", "Zn", "Zn", "Te", "Te", "Te", "Zn", "Zn", "Zn", "Te", "Te", "Te", "Zn", "Zn", "Zn", "Te", "Te", "Te", "Zn", "Zn", "Zn", "Zn", "Zn", "Te", "Te", "Zn", "Te", "Te", "Te", "Te", "Zn", "Zn", "Zn", "Si", "Si", "Si", "Si", "Si", "Si", "Si", "Si", "Mo", "Mo", "Mo", "Mo", "Mo", "Mo", "Mo", "Mo", "Si", "Si", "Si", "Si", "Si", "Si", "Si", "Si", "Si", "Si", "Si", "Si", "Si", "Si", "Si", "Si", "Mo", "Mo", "Mo", "Mo", "Mo", "Mo", "Mo", "Mo", "Si", "Si", "Si", "Si", "Si", "Si", "Si", "Si", "Si", "Si", "Si", "Si", "Si", "Si", "Si", "Si", "Mo", "Mo", "Mo", "Mo", "Mo", "Mo", "Mo", "Mo", "Si", "Si", "Si", "Si", "Si", "Si", "Si", "Si"], "cartesian_positions_angstrom": [[-4.334, 1.955, -16.953], [-10.818, 1.916, -16.923], [-1.067, 1.92, -16.923], [-7.599, 1.921, -16.924], [-4.333, 5.005, -16.927], [-10.818, 4.981, -16.899], [-1.083, 4.994, -16.906], [-7.584, 4.994, -16.907], [-2.721, 0.421, -15.686], [-5.946, 0.42, -15.69], [-5.957, 3.505, -15.658], [-2.71, 3.502, -15.658], [-12.449, 0.388, -15.631], [-9.188, 0.388, -15.632], [-12.442, 3.437, -15.634], [-9.194, 3.439, -15.634], [-4.336, 1.983, -14.48], [-10.816, 1.905, -14.368], [-1.14, 1.953, -14.364], [-7.523, 1.952, -14.367], [-4.332, 4.968, -14.244], [-1.103, 4.972, -14.262], [-7.568, 4.981, -14.255], [-10.821, 4.76, -13.857], [-4.324, 5.906, -12.04], [-8.23, 5.731, -12.027], [-0.491, 5.659, -12.019], [-2.171, 1.594, -11.848], [-6.459, 1.599, -11.854], [-10.78, 1.357, -11.813], [-4.317, 4.589, -9.718], [-10.793, 3.065, -9.816], [-8.646, 4.584, -9.706], [-12.953, 4.572, -9.7], [-2.135, 3.086, -9.644], [-6.502, 3.09, -9.652], [-4.323, 6.102, -7.562], [-8.66, 6.137, -7.555], [-12.951, 6.138, -7.554], [-10.805, 1.559, -7.598], [-6.479, 1.513, -7.547], [-2.164, 1.509, -7.544], [0.0, 4.586, -5.405], [-8.647, 4.586, -5.405], [-4.324, 4.586, -5.405], [-10.809, 3.057, -5.405], [-6.486, 3.057, -5.405], [-2.162, 3.057, -5.405], [-10.809, 1.529, -3.243], [-6.486, 1.529, -3.243], [-2.162, 1.529, -3.243], [-8.647, 0.0, -3.243], [-4.324, 0.0, -3.243], [0.0, 0.0, -3.243], [-8.647, 4.586, -1.081], [-4.324, 4.586, -1.081], [0.0, 4.586, -1.081], [-6.486, 3.057, -1.081], [-2.162, 3.057, -1.081], [-10.809, 3.057, -1.081], [-6.486, 1.529, 1.081], [-2.162, 1.529, 1.081], [-10.809, 1.529, 1.081], [-4.324, 0.0, 1.081], [0.0, 0.0, 1.081], [-8.647, 0.0, 1.081], [-4.324, 4.586, 3.243], [0.0, 4.586, 3.243], [-8.647, 4.586, 3.243], [-2.162, 3.057, 3.243], [-10.809, 3.057, 3.243], [-6.486, 3.057, 3.243], [-2.162, 1.529, 5.405], [-10.809, 1.529, 5.405], [-6.486, 1.529, 5.405], [0.0, 0.0, 5.405], [-8.647, 0.0, 5.405], [-4.324, 0.0, 5.405], [-0.003, 4.588, 7.57], [-4.321, 4.573, 7.546], [-8.656, 4.573, 7.546], [-6.489, 3.068, 7.546], [-2.149, 3.057, 7.568], [-10.827, 3.057, 7.568], [-4.318, 0.06, 9.635], [-8.663, 0.061, 9.635], [-2.136, 1.493, 9.718], [-10.846, 1.494, 9.718], [-0.005, 6.039, 9.794], [-6.49, 1.561, 9.696], [-0.009, 4.309, 11.814], [-4.331, 4.66, 11.802], [-8.659, 4.66, 11.801], [-2.464, 2.746, 12.005], [-10.528, 2.749, 12.005], [-6.496, 2.901, 11.994], [-3.21, 2.036, 14.206], [-9.782, 2.037, 14.206], [-6.497, 2.026, 14.213], [-0.012, 5.117, 14.313], [-9.645, 5.144, 14.32], [-3.348, 5.144, 14.321], [-0.014, 2.012, 14.389], [-6.496, 5.206, 14.403], [-1.648, 0.5, 15.593], [-11.347, 0.501, 15.59], [-4.866, 0.581, 15.621], [-8.127, 0.581, 15.621], [-11.351, 3.604, 15.591], [-1.645, 3.603, 15.592], [-4.884, 3.606, 15.636], [-8.109, 3.607, 15.634], [-3.247, 2.077, 16.859], [-9.748, 2.077, 16.857], [-6.497, 2.082, 16.881], [-0.012, 2.053, 16.865], [-0.012, 5.113, 16.888], [-9.743, 5.121, 16.887], [-3.252, 5.12, 16.889], [-6.496, 5.146, 16.897], [-8.123, 0.554, 18.216], [-4.87, 0.553, 18.218], [-1.636, 0.54, 18.202], [-11.359, 0.54, 18.2], [-8.123, 3.601, 18.214], [-4.872, 3.6, 18.215], [-1.634, 3.594, 18.201], [-11.361, 3.595, 18.2], [-9.742, 5.131, 19.509], [-6.496, 5.134, 19.518], [-3.253, 5.13, 19.512], [-0.012, 5.126, 19.502], [-9.747, 2.072, 19.51], [-6.497, 2.075, 19.511], [-3.246, 2.071, 19.514], [-0.013, 2.068, 19.508], [-8.12, 0.546, 20.805], [-4.873, 0.545, 20.807], [-1.631, 0.54, 20.804], [-11.366, 0.541, 20.801], [-8.12, 3.601, 20.805], [-4.875, 3.6, 20.807], [-1.63, 3.6, 20.803], [-11.364, 3.601, 20.803], [-9.742, 5.13, 22.153], [-6.495, 5.131, 22.152], [-3.252, 5.125, 22.159], [-0.015, 5.125, 22.157], [-9.743, 2.072, 22.153], [-6.496, 2.073, 22.156], [-3.251, 2.072, 22.158], [-0.014, 2.071, 22.156], [-11.364, 3.601, 23.442], [-8.119, 3.606, 23.442], [-4.875, 3.602, 23.445], [-1.632, 3.594, 23.461], [-11.371, 0.541, 23.447], [-8.119, 0.545, 23.444], [-4.867, 0.542, 23.449], [-1.633, 0.538, 23.448], [-9.748, 5.138, 24.742], [-6.49, 5.137, 24.743], [-3.254, 5.126, 24.76], [-0.012, 5.126, 24.759], [-9.747, 2.072, 24.74], [-6.493, 2.073, 24.742], [-3.252, 2.06, 24.763], [-0.014, 2.06, 24.763]]}}, {"contact_face": "(101)", "contact_strains_percent": [2.4, -4.5], "area_angstrom2": 52.9, "formula": "Mo20Si39Te24Zn22", "electron_barrier_eV": 1.19, "hole_barrier_eV": 0.77, "interface_energy_J_per_m2": 1.9, "rough_electron_barriers_at_the_semiconductors_upper_and_lower_faces_from_the_field_in_its_middle_eV": [1.73, 0.65], "k_mesh": [4, 4, 1], "largest_force_eV_per_angstrom": 0.113, "relaxation_settled": true, "thickest_mixed_layer_angstrom": 0.0, "contact_atoms": 59, "contact_atoms_over_3.6_angstrom_from_the_semiconductors": 41, "structure_from_the_learned_potential": {"lattice_angstrom": [[0.0, 6.115, 0.0], [-8.647, 0.0, 0.0], [0.983, -0.47, 40.483]], "species": ["Si", "Si", "Si", "Si", "Si", "Si", "Si", "Si", "Mo", "Mo", "Mo", "Mo", "Si", "Si", "Si", "Te", "Zn", "Zn", "Te", "Zn", "Te", "Te", "Zn", "Te", "Zn", "Zn", "Te", "Te", "Te", "Zn", "Zn", "Te", "Te", "Zn", "Zn", "Te", "Te", "Zn", "Zn", "Te", "Te", "Zn", "Zn", "Te", "Te", "Zn", "Zn", "Te", "Te", "Zn", "Zn", "Te", "Te", "Zn", "Zn", "Zn", "Zn", "Te", "Te", "Te", "Te", "Si", "Si", "Si", "Si", "Mo", "Mo", "Mo", "Mo", "Si", "Si", "Si", "Si", "Si", "Si", "Si", "Si", "Mo", "Mo", "Mo", "Mo", "Si", "Si", "Si", "Si", "Si", "Si", "Si", "Si", "Mo", "Mo", "Mo", "Mo", "Si", "Si", "Si", "Si", "Si", "Si", "Si", "Si", "Mo", "Mo", "Mo", "Mo"], "cartesian_positions_angstrom": [[-5.921, 3.551, -16.436], [-5.926, 0.528, -16.424], [-1.628, 5.1, -16.41], [-1.603, 2.037, -16.402], [-7.821, 5.075, -15.522], [-3.501, 0.572, -15.4], [-3.499, 3.519, -15.403], [-7.788, 2.052, -15.391], [-5.335, 5.095, -14.538], [-0.982, 3.577, -14.496], [-0.978, 0.498, -14.476], [-5.435, 2.046, -14.48], [-2.83, 5.106, -13.612], [-7.208, 0.383, -13.545], [-7.176, 3.728, -13.534], [-2.205, 2.072, -12.539], [-0.366, 5.088, -12.316], [-4.683, 5.411, -11.993], [-6.076, 1.639, -11.618], [-2.059, 2.94, -9.883], [-0.032, 4.646, -9.748], [-4.239, 4.502, -9.616], [-6.518, 3.195, -9.516], [-2.163, 1.55, -7.63], [-0.041, 0.026, -7.522], [-4.3, 0.024, -7.52], [-6.5, 1.498, -7.535], [-4.324, 4.586, -5.405], [0.0, 4.586, -5.405], [-2.162, 3.057, -5.405], [-6.486, 3.057, -5.405], [-2.162, 1.529, -3.243], [-6.486, 1.529, -3.243], [0.0, 0.0, -3.243], [-4.324, 0.0, -3.243], [0.0, 4.586, -1.081], [-4.324, 4.586, -1.081], [-6.486, 3.057, -1.081], [-2.162, 3.057, -1.081], [-6.486, 1.529, 1.081], [-2.162, 1.529, 1.081], [-4.324, 0.0, 1.081], [0.0, 0.0, 1.081], [-4.324, 4.586, 3.243], [0.0, 4.586, 3.243], [-2.162, 3.057, 3.243], [-6.486, 3.057, 3.243], [-2.162, 1.529, 5.405], [-6.486, 1.529, 5.405], [0.0, 0.0, 5.405], [-4.324, 0.0, 5.405], [-4.318, 4.52, 7.501], [-8.638, 4.6, 7.556], [-6.509, 3.007, 7.615], [-2.121, 3.026, 7.628], [-4.308, 0.232, 9.334], [-8.635, 0.182, 9.614], [-6.448, 1.61, 9.861], [-2.183, 1.595, 9.899], [-0.113, 4.349, 11.46], [-4.355, 4.634, 11.764], [-1.889, 1.571, 13.08], [-1.823, 4.643, 13.215], [-6.163, 0.044, 13.246], [-6.158, 3.075, 13.261], [-3.666, 0.012, 14.113], [-3.667, 3.124, 14.109], [-7.975, 1.566, 14.147], [-7.939, 4.622, 14.17], [-1.157, 3.07, 15.041], [-1.151, 0.066, 15.044], [-5.468, 1.563, 15.082], [-5.506, 4.628, 15.118], [-3.038, 4.629, 16.042], [-3.028, 1.572, 16.059], [-7.363, 3.078, 16.065], [-7.363, 0.066, 16.069], [-0.563, 1.571, 17.073], [-4.872, 3.098, 17.079], [-0.56, 4.628, 17.054], [-4.874, 0.043, 17.078], [-6.719, 1.571, 18.075], [-2.399, 3.105, 18.063], [-6.721, 4.627, 18.066], [-2.398, 0.035, 18.062], [-4.296, 1.571, 19.065], [-8.629, 3.104, 19.051], [-4.299, 4.628, 19.062], [-8.629, 0.038, 19.05], [-1.83, 1.569, 20.057], [-6.151, 3.099, 20.055], [-1.828, 4.627, 20.056], [-6.151, 0.04, 20.056], [-8.003, 1.567, 21.052], [-3.671, 3.101, 21.066], [-8.001, 4.628, 21.059], [-3.671, 0.039, 21.065], [-5.582, 1.569, 22.049], [-1.253, 3.098, 22.062], [-5.577, 4.629, 22.054], [-1.253, 0.044, 22.06], [-3.104, 1.569, 23.041], [-7.429, 3.093, 23.024], [-3.092, 4.628, 23.051], [-7.429, 0.043, 23.033]]}, "structure_relaxed_in_r2scan": {"lattice_angstrom": [[0.0, 6.115, 0.0], [-8.647, 0.0, 0.0], [0.975, -0.469, 40.486]], "species": ["Si", "Si", "Si", "Si", "Si", "Si", "Si", "Si", "Mo", "Mo", "Mo", "Mo", "Si", "Si", "Si", "Te", "Zn", "Zn", "Te", "Zn", "Te", "Te", "Zn", "Te", "Zn", "Zn", "Te", "Te", "Te", "Zn", "Zn", "Te", "Te", "Zn", "Zn", "Te", "Te", "Zn", "Zn", "Te", "Te", "Zn", "Zn", "Te", "Te", "Zn", "Zn", "Te", "Te", "Zn", "Zn", "Te", "Te", "Zn", "Zn", "Zn", "Zn", "Te", "Te", "Te", "Te", "Si", "Si", "Si", "Si", "Mo", "Mo", "Mo", "Mo", "Si", "Si", "Si", "Si", "Si", "Si", "Si", "Si", "Mo", "Mo", "Mo", "Mo", "Si", "Si", "Si", "Si", "Si", "Si", "Si", "Si", "Mo", "Mo", "Mo", "Mo", "Si", "Si", "Si", "Si", "Si", "Si", "Si", "Si", "Mo", "Mo", "Mo", "Mo"], "cartesian_positions_angstrom": [[-5.886, 3.548, -16.401], [-5.884, 0.534, -16.397], [-1.558, 5.095, -16.391], [-1.565, 2.037, -16.378], [-7.783, 5.08, -15.51], [-3.44, 0.526, -15.414], [-3.441, 3.552, -15.416], [-7.755, 2.037, -15.394], [-5.277, 5.1, -14.518], [-0.929, 3.554, -14.462], [-0.927, 0.497, -14.46], [-5.377, 2.04, -14.422], [-2.753, 5.087, -13.568], [-7.172, 0.338, -13.546], [-7.11, 3.735, -13.499], [-2.342, 2.058, -12.584], [-0.322, 5.109, -12.324], [-4.682, 5.456, -11.985], [-6.139, 1.706, -11.634], [-2.119, 2.906, -9.936], [-0.114, 4.633, -9.76], [-4.283, 4.512, -9.616], [-6.582, 3.244, -9.502], [-2.184, 1.556, -7.629], [-0.075, 0.017, -7.536], [-4.314, 0.03, -7.53], [-6.525, 1.496, -7.543], [-4.324, 4.586, -5.405], [0.0, 4.586, -5.405], [-2.162, 3.057, -5.405], [-6.486, 3.057, -5.405], [-2.162, 1.529, -3.243], [-6.486, 1.529, -3.243], [0.0, 0.0, -3.243], [-4.324, 0.0, -3.243], [0.0, 4.586, -1.081], [-4.324, 4.586, -1.081], [-6.486, 3.057, -1.081], [-2.162, 3.057, -1.081], [-6.486, 1.529, 1.081], [-2.162, 1.529, 1.081], [-4.324, 0.0, 1.081], [0.0, 0.0, 1.081], [-4.324, 4.586, 3.243], [0.0, 4.586, 3.243], [-2.162, 3.057, 3.243], [-6.486, 3.057, 3.243], [-2.162, 1.529, 5.405], [-6.486, 1.529, 5.405], [0.0, 0.0, 5.405], [-4.324, 0.0, 5.405], [-4.328, 4.523, 7.494], [-8.645, 4.614, 7.549], [-6.529, 3.024, 7.603], [-2.12, 3.044, 7.623], [-4.338, 0.263, 9.297], [-8.665, 0.205, 9.629], [-6.473, 1.643, 9.822], [-2.207, 1.609, 9.849], [-0.166, 4.364, 11.437], [-4.478, 4.661, 11.782], [-1.863, 1.569, 13.113], [-1.834, 4.64, 13.238], [-6.215, 0.061, 13.254], [-6.21, 3.046, 13.27], [-3.66, 0.012, 14.108], [-3.668, 3.122, 14.112], [-8.011, 1.556, 14.162], [-7.97, 4.62, 14.181], [-1.164, 3.088, 15.053], [-1.164, 0.045, 15.064], [-5.448, 1.556, 15.079], [-5.51, 4.628, 15.116], [-3.04, 4.624, 16.051], [-3.017, 1.572, 16.066], [-7.352, 3.084, 16.101], [-7.354, 0.053, 16.104], [-0.558, 1.57, 17.1], [-4.87, 3.096, 17.082], [-0.556, 4.626, 17.081], [-4.871, 0.04, 17.082], [-6.723, 1.569, 18.09], [-2.409, 3.1, 18.087], [-6.723, 4.625, 18.086], [-2.409, 0.037, 18.084], [-4.292, 1.569, 19.072], [-8.619, 3.099, 19.074], [-4.291, 4.625, 19.071], [-8.619, 0.039, 19.073], [-1.811, 1.569, 20.077], [-6.131, 3.099, 20.073], [-1.813, 4.627, 20.074], [-6.129, 0.038, 20.073], [-7.982, 1.567, 21.065], [-3.656, 3.1, 21.076], [-7.984, 4.626, 21.078], [-3.656, 0.039, 21.076], [-5.554, 1.568, 22.064], [-1.226, 3.096, 22.076], [-5.551, 4.627, 22.069], [-1.225, 0.043, 22.077], [-3.066, 1.568, 23.066], [-7.392, 3.086, 23.051], [-3.058, 4.63, 23.077], [-7.392, 0.049, 23.053]]}}, {"contact_face": "(112)", "contact_strains_percent": [1.4, -4.4], "area_angstrom2": 79.3, "formula": "Mo24Si46Te39Zn37", "electron_barrier_eV": 1.19, "hole_barrier_eV": 0.77, "interface_energy_J_per_m2": 2.09, "rough_electron_barriers_at_the_semiconductors_upper_and_lower_faces_from_the_field_in_its_middle_eV": [1.08, 1.29], "k_mesh": [4, 2, 1], "largest_force_eV_per_angstrom": 0.061, "relaxation_settled": true, "thickest_mixed_layer_angstrom": 0.0, "contact_atoms": 70, "contact_atoms_over_3.6_angstrom_from_the_semiconductors": 41, "structure_from_the_learned_potential": {"lattice_angstrom": [[0.0, 6.115, 0.0], [-12.971, 0.0, 0.0], [-6.294, -1.017, 39.773]], "species": ["Si", "Si", "Si", "Si", "Mo", "Mo", "Mo", "Mo", "Si", "Si", "Si", "Si", "Si", "Si", "Si", "Si", "Mo", "Mo", "Mo", "Mo", "Si", "Si", "Si", "Zn", "Zn", "Te", "Te", "Te", "Te", "Te", "Zn", "Te", "Zn", "Zn", "Zn", "Zn", "Te", "Te", "Te", "Zn", "Te", "Te", "Te", "Zn", "Zn", "Zn", "Te", "Te", "Te", "Zn", "Zn", "Zn", "Te", "Te", "Te", "Zn", "Zn", "Zn", "Te", "Te", "Te", "Zn", "Zn", "Zn", "Te", "Te", "Te", "Zn", "Zn", "Zn", "Te", "Te", "Te", "Zn", "Zn", "Zn", "Zn", "Te", "Te", "Zn", "Zn", "Te", "Zn", "Te", "Te", "Zn", "Te", "Zn", "Zn", "Zn", "Zn", "Te", "Te", "Te", "Te", "Te", "Te", "Zn", "Zn", "Si", "Si", "Si", "Mo", "Mo", "Mo", "Mo", "Si", "Si", "Si", "Si", "Si", "Si", "Si", "Si", "Mo", "Mo", "Mo", "Mo", "Si", "Si", "Si", "Si", "Si", "Si", "Si", "Si", "Mo", "Mo", "Mo", "Mo", "Si", "Si", "Si", "Si", "Si", "Si", "Si", "Si", "Mo", "Mo", "Mo", "Mo", "Si", "Si", "Si", "Si"], "cartesian_positions_angstrom": [[-10.285, 3.597, -16.502], [-7.023, 0.534, -16.497], [-0.565, 0.536, -16.475], [-3.756, 3.605, -16.437], [-2.949, 1.269, -15.917], [-12.713, 4.366, -15.878], [-9.451, 1.275, -15.871], [-6.218, 4.348, -15.844], [-11.893, 2.06, -15.239], [-5.32, 2.028, -15.204], [-8.632, 5.105, -15.16], [-2.095, 5.155, -14.968], [-1.4, 2.813, -14.638], [-11.04, 5.861, -14.627], [-7.845, 2.83, -14.612], [-4.532, 5.85, -14.604], [-10.28, 3.535, -13.982], [-6.97, 0.551, -13.944], [-0.408, 0.597, -13.897], [-3.779, 3.522, -13.874], [-9.214, 1.361, -13.283], [-6.062, 4.494, -13.256], [-12.434, 4.525, -13.254], [-8.609, 5.022, -12.384], [-3.613, 5.545, -12.077], [-2.295, 1.797, -12.078], [-5.821, 2.174, -12.036], [-11.435, 1.694, -11.997], [-0.037, 4.744, -9.846], [-8.718, 4.495, -9.787], [-2.062, 3.121, -9.668], [-4.251, 4.675, -9.628], [-11.01, 3.118, -9.604], [-6.438, 3.205, -9.578], [-8.669, 6.092, -7.606], [-0.011, 6.054, -7.586], [-6.497, 1.515, -7.585], [-2.12, 1.55, -7.561], [-10.83, 1.497, -7.561], [-4.28, 0.081, -7.486], [0.0, 4.586, -5.405], [-8.647, 4.586, -5.405], [-4.324, 4.586, -5.405], [-10.809, 3.057, -5.405], [-6.486, 3.057, -5.405], [-2.162, 3.057, -5.405], [-10.809, 1.529, -3.243], [-6.486, 1.529, -3.243], [-2.162, 1.529, -3.243], [-8.647, 0.0, -3.243], [-4.324, 0.0, -3.243], [0.0, 0.0, -3.243], [-8.647, 4.586, -1.081], [-4.324, 4.586, -1.081], [0.0, 4.586, -1.081], [-6.486, 3.057, -1.081], [-2.162, 3.057, -1.081], [-10.809, 3.057, -1.081], [-6.486, 1.529, 1.081], [-2.162, 1.529, 1.081], [-10.809, 1.529, 1.081], [-4.324, 0.0, 1.081], [0.0, 0.0, 1.081], [-8.647, 0.0, 1.081], [-4.324, 4.586, 3.243], [0.0, 4.586, 3.243], [-8.647, 4.586, 3.243], [-2.162, 3.057, 3.243], [-10.809, 3.057, 3.243], [-6.486, 3.057, 3.243], [-2.162, 1.529, 5.405], [-10.809, 1.529, 5.405], [-6.486, 1.529, 5.405], [0.0, 0.0, 5.405], [-8.647, 0.0, 5.405], [-4.324, 0.0, 5.405], [-10.81, 3.069, 7.54], [-8.646, 4.572, 7.55], [-0.011, 4.582, 7.561], [-6.479, 3.059, 7.553], [-2.173, 3.045, 7.574], [-4.321, 4.596, 7.595], [-12.94, 0.032, 9.688], [-10.781, 1.53, 9.687], [-6.515, 1.478, 9.688], [-8.665, 6.043, 9.735], [-2.161, 1.528, 9.772], [-4.332, 6.109, 9.786], [-6.699, 3.114, 11.69], [-10.768, 3.192, 11.697], [-2.086, 3.255, 11.759], [-12.892, 4.749, 11.908], [-4.422, 4.496, 11.922], [-8.691, 4.744, 12.017], [-7.282, 1.704, 14.162], [-10.982, 1.942, 14.219], [-1.596, 2.146, 14.239], [-11.411, 5.257, 14.422], [-4.572, 5.168, 14.518], [-7.156, 5.472, 15.337], [-0.739, 5.526, 15.419], [-3.903, 2.572, 15.447], [-9.368, 0.395, 16.011], [-12.692, 3.334, 16.055], [-6.165, 3.364, 16.099], [-2.875, 0.37, 16.15], [-8.606, 4.182, 16.718], [-5.291, 1.094, 16.766], [-2.09, 4.168, 16.8], [-11.746, 1.126, 16.842], [-10.997, 4.877, 17.163], [-4.508, 4.929, 17.313], [-7.799, 1.886, 17.344], [-1.251, 1.858, 17.405], [-6.914, 5.684, 18.001], [-0.411, 5.673, 18.039], [-3.674, 2.642, 18.034], [-10.172, 2.639, 18.077], [-9.354, 0.309, 18.589], [-12.556, 3.384, 18.64], [-6.106, 3.385, 18.652], [-2.851, 0.319, 18.67], [-2.031, 4.139, 19.358], [-11.763, 1.08, 19.369], [-8.529, 4.149, 19.335], [-5.295, 1.08, 19.337], [-10.944, 4.9, 19.996], [-7.699, 1.838, 19.975], [-4.461, 4.897, 19.992], [-1.216, 1.838, 19.998], [-3.632, 2.602, 20.643], [-0.372, 5.651, 20.64], [-10.108, 2.598, 20.629], [-6.877, 5.655, 20.628], [-12.544, 3.356, 21.298], [-9.304, 0.301, 21.301], [-6.077, 3.363, 21.299], [-2.821, 0.297, 21.292], [-8.475, 4.112, 21.94], [-5.235, 1.061, 21.936], [-1.989, 4.117, 21.944], [-11.724, 1.061, 21.958], [-1.159, 1.818, 22.595], [-10.885, 4.861, 22.58], [-7.649, 1.82, 22.581], [-4.419, 4.876, 22.58]]}, "structure_relaxed_in_r2scan": {"lattice_angstrom": [[0.0, 6.115, 0.0], [-12.971, 0.0, 0.0], [-6.321, -1.004, 39.803]], "species": ["Si", "Si", "Si", "Si", "Mo", "Mo", "Mo", "Mo", "Si", "Si", "Si", "Si", "Si", "Si", "Si", "Si", "Mo", "Mo", "Mo", "Mo", "Si", "Si", "Si", "Zn", "Zn", "Te", "Te", "Te", "Te", "Te", "Zn", "Te", "Zn", "Zn", "Zn", "Zn", "Te", "Te", "Te", "Zn", "Te", "Te", "Te", "Zn", "Zn", "Zn", "Te", "Te", "Te", "Zn", "Zn", "Zn", "Te", "Te", "Te", "Zn", "Zn", "Zn", "Te", "Te", "Te", "Zn", "Zn", "Zn", "Te", "Te", "Te", "Zn", "Zn", "Zn", "Te", "Te", "Te", "Zn", "Zn", "Zn", "Zn", "Te", "Te", "Zn", "Zn", "Te", "Zn", "Te", "Te", "Zn", "Te", "Zn", "Zn", "Zn", "Zn", "Te", "Te", "Te", "Te", "Te", "Te", "Zn", "Zn", "Si", "Si", "Si", "Mo", "Mo", "Mo", "Mo", "Si", "Si", "Si", "Si", "Si", "Si", "Si", "Si", "Mo", "Mo", "Mo", "Mo", "Si", "Si", "Si", "Si", "Si", "Si", "Si", "Si", "Mo", "Mo", "Mo", "Mo", "Si", "Si", "Si", "Si", "Si", "Si", "Si", "Si", "Mo", "Mo", "Mo", "Mo", "Si", "Si", "Si", "Si"], "cartesian_positions_angstrom": [[-10.299, 3.596, -16.516], [-7.034, 0.522, -16.506], [-0.579, 0.537, -16.493], [-3.767, 3.59, -16.451], [-2.967, 1.26, -15.936], [-12.73, 4.361, -15.896], [-9.464, 1.266, -15.875], [-6.226, 4.323, -15.838], [-11.92, 2.076, -15.206], [-5.354, 1.997, -15.186], [-8.647, 5.093, -15.163], [-2.117, 5.142, -14.92], [-1.415, 2.787, -14.685], [-11.066, 5.858, -14.669], [-7.862, 2.813, -14.586], [-4.553, 5.827, -14.623], [-10.291, 3.552, -14.012], [-7.03, 0.507, -13.983], [-0.471, 0.592, -13.905], [-3.816, 3.509, -13.907], [-9.264, 1.359, -13.299], [-6.068, 4.5, -13.262], [-12.393, 4.605, -13.207], [-8.658, 5.049, -12.398], [-3.434, 5.43, -12.126], [-2.325, 1.775, -12.049], [-5.85, 2.181, -12.097], [-11.452, 1.757, -12.022], [-0.022, 4.743, -9.82], [-8.701, 4.53, -9.78], [-2.062, 3.113, -9.664], [-4.234, 4.682, -9.646], [-10.964, 3.152, -9.573], [-6.418, 3.226, -9.609], [-8.651, 6.107, -7.605], [-0.005, 6.058, -7.579], [-6.482, 1.529, -7.592], [-2.114, 1.547, -7.548], [-10.821, 1.496, -7.55], [-4.276, 0.076, -7.507], [0.0, 4.586, -5.405], [-8.647, 4.586, -5.405], [-4.324, 4.586, -5.405], [-10.809, 3.057, -5.405], [-6.486, 3.057, -5.405], [-2.162, 3.057, -5.405], [-10.809, 1.529, -3.243], [-6.486, 1.529, -3.243], [-2.162, 1.529, -3.243], [-8.647, 0.0, -3.243], [-4.324, 0.0, -3.243], [0.0, 0.0, -3.243], [-8.647, 4.586, -1.081], [-4.324, 4.586, -1.081], [0.0, 4.586, -1.081], [-6.486, 3.057, -1.081], [-2.162, 3.057, -1.081], [-10.809, 3.057, -1.081], [-6.486, 1.529, 1.081], [-2.162, 1.529, 1.081], [-10.809, 1.529, 1.081], [-4.324, 0.0, 1.081], [0.0, 0.0, 1.081], [-8.647, 0.0, 1.081], [-4.324, 4.586, 3.243], [0.0, 4.586, 3.243], [-8.647, 4.586, 3.243], [-2.162, 3.057, 3.243], [-10.809, 3.057, 3.243], [-6.486, 3.057, 3.243], [-2.162, 1.529, 5.405], [-10.809, 1.529, 5.405], [-6.486, 1.529, 5.405], [0.0, 0.0, 5.405], [-8.647, 0.0, 5.405], [-4.324, 0.0, 5.405], [-10.8, 3.071, 7.539], [-8.637, 4.575, 7.559], [-0.005, 4.575, 7.55], [-6.478, 3.05, 7.559], [-2.173, 3.049, 7.57], [-4.323, 4.595, 7.594], [-12.934, 0.015, 9.68], [-10.769, 1.502, 9.662], [-6.518, 1.474, 9.7], [-8.665, 6.017, 9.773], [-2.146, 1.524, 9.751], [-4.318, 6.124, 9.773], [-6.638, 3.218, 11.613], [-10.756, 3.139, 11.673], [-2.104, 3.229, 11.752], [-12.873, 4.688, 11.861], [-4.383, 4.559, 11.921], [-8.704, 4.716, 12.054], [-7.264, 1.694, 14.185], [-11.047, 1.805, 14.195], [-1.656, 2.184, 14.265], [-11.528, 5.24, 14.37], [-4.501, 5.126, 14.558], [-7.076, 5.53, 15.403], [-0.735, 5.519, 15.479], [-3.883, 2.597, 15.478], [-9.324, 0.446, 16.044], [-12.637, 3.346, 16.065], [-6.129, 3.398, 16.131], [-2.862, 0.37, 16.173], [-8.585, 4.23, 16.754], [-5.278, 1.108, 16.746], [-2.068, 4.166, 16.811], [-11.731, 1.157, 16.902], [-10.966, 4.893, 17.14], [-4.497, 4.932, 17.314], [-7.775, 1.923, 17.356], [-1.226, 1.859, 17.379], [-6.908, 5.714, 17.993], [-0.391, 5.683, 18.038], [-3.663, 2.654, 18.029], [-10.16, 2.66, 18.09], [-9.349, 0.331, 18.62], [-12.552, 3.391, 18.663], [-6.1, 3.398, 18.663], [-2.84, 0.324, 18.677], [-2.036, 4.152, 19.367], [-11.76, 1.094, 19.388], [-8.526, 4.171, 19.365], [-5.293, 1.099, 19.348], [-10.949, 4.917, 19.994], [-7.699, 1.855, 19.983], [-4.464, 4.913, 19.998], [-1.222, 1.847, 20.007], [-3.637, 2.614, 20.657], [-0.382, 5.662, 20.653], [-10.119, 2.608, 20.638], [-6.885, 5.674, 20.649], [-12.565, 3.36, 21.322], [-9.324, 0.315, 21.334], [-6.097, 3.373, 21.317], [-2.845, 0.305, 21.312], [-8.5, 4.118, 21.948], [-5.256, 1.071, 21.946], [-2.012, 4.119, 21.954], [-11.752, 1.061, 21.97], [-1.188, 1.82, 22.618], [-10.915, 4.861, 22.595], [-7.685, 1.832, 22.604], [-4.45, 4.885, 22.597]]}}], "notes_on_the_results": {"notes": ["the search could add or remove atoms at the chemical potentials given, as if from a reservoir, and the interface energy includes what that gained; had the two crystals been their only source, with pure elements left over, the same cells would give 2.20 J/m², or less if those elements reacted in turn", "the calculated gap is 0.2 to 0.4 eV narrower than the measured one"]}, "run_times": ["structure search with the learned potential PET-MAD, 7 runs (105 to 219 atoms): 735 to 1,458 s each on 16 vCPUs (AMD EPYC).", "r²SCAN relaxation in our DFT code (219 atoms): 260 s on 60 vCPUs (Intel Xeon).", "r²SCAN single point in our DFT code (219 atoms): 524 s on 60 vCPUs (Intel Xeon).", "r²SCAN relaxation in our DFT code, 3 runs (105 to 168 atoms): 92 to 342 s each on 16 vCPUs (AMD EPYC).", "r²SCAN single point in our DFT code, 3 runs (105 to 168 atoms): 143 to 253 s each on 16 vCPUs (AMD EPYC)."]}